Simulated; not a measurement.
{"formula": "Li3AlN2", "space_group": "Ia-3", "property": "relaxed structure and formation energy", "method": {"name": "r²SCAN", "program": "dft", "known_error": "On compounds other than oxides and halides in our tests, it missed measured formation enthalpies by 0.06 eV per atom and volumes by 1.6% on average. Its competing phases and elements may have used any of our builds. Put on one zero, their energies agreed within 0.13 meV per atom in nine of ten, but about one magnetic run in fifty ended in another state."}, "notes": ["A learned potential took the relaxation's first steps, and DFT finished it. No distortion of lower symmetry was looked for, except any that an order of spins or orbitals brings, so the crystal may be unstable against one.", "The hull is built from a list of measured and predicted phases of these elements, in the same method. Most of those were relaxed by a learned potential and then loosely by DFT, which in a few left the potential's cell as it was.", "A label such as N1 counts that element's sites, in the structure's order.", "The formation energy is relative to bcc Li, fcc Al and N₂ molecules.", "Our list of phases has no other structure of this formula, so none was compared.", "The gap in r²SCAN is typically 20 to 30% too narrow, by our tests."], "structure": {"cell": {"a": 9.425}, "sites": [["Li", "48e", 0.1112, 0.1515, 0.3757], ["Al", "16c", 0.1154, 0.1154, 0.1154], ["N", "8a", 0, 0, 0], ["N", "24d", 0.217, 0, 0.25]], "relaxed_in": "r²SCAN", "before_relaxation": {"source": "a measured one from the Crystallography Open Database", "space_group": "Ia-3", "cell": {"a": 9.48}, "sites": [["Li", "48e", 0.11, 0.16, 0.382], ["Al", "16c", 0.115, 0.115, 0.115], ["N", "8a", 0, 0, 0], ["N", "24d", 0.205, 0, 0.25]]}}, "values": {"formation_energy_eV_per_atom": -0.995, "energy_above_hull_meV_per_atom": 0, "cohesive_energy_eV_per_atom": 3.98, "band_gap_eV": 3.57, "gap_is_direct": true, "least_direct_gap_eV": 3.57, "density_g_per_cm3": 2.41, "volume_Å3_per_atom": 8.72, "magnetic_order": "none", "dimensions_of_bonding": 3, "is_polar": false, "nearest_neighbours_Å": {"Al–N": 1.88, "Li–N": 2.05}, "neighbours": {"Li": "4 N at 2.05 to 2.15 Å [LiN₄, with angles of 95 to 117°]", "Al": "4 N (1 at 1.88 and 3 at 1.93 Å) [AlN₄ tetrahedron]", "N1": "2 Al at 1.88 Å (180° apart) and 6 Li at 2.12 Å [distorted NAl₂Li₆ cube]", "N2": "2 Al at 1.93 Å and 6 Li (2 at 2.05, 2 at 2.11 and 2 at 2.15 Å) [distorted NAl₂Li₆ cube]"}, "shortest_distances_of_other_pairs_Å": {"Li–Li": 2.25, "Li–Al": 2.48, "Al–Al": 3.34}, "lowest_mixture_of_other_formulas": [{"formula": "Li3N", "space_group": "P6/mmm", "share_of_atoms": 0.667, "formation_energy_eV_per_atom": -0.446, "structure_is_from": "the Materials Project"}, {"formula": "AlN", "space_group": "P6_3mc", "share_of_atoms": 0.333, "formation_energy_eV_per_atom": -1.631, "structure_is_from": "the Materials Project"}], "energy_above_that_mixture_meV_per_atom": -154}, "measured": ["Measured at an unlisted temperature: a = 9.480 Å (Juza and Hund, Zeitschrift für anorganische und allgemeine Chemie 257, 13, 1948; COD 1537475). The relaxed volume is 1.7% smaller. In the measured cell, the relaxed fractional coordinates put every atom within 0.12 Å of its measured place.", "The measured enthalpy of formation is −0.981 eV per atom, at room temperature, taken here to be of the form with space group Ia-3 (quoted by Friedrich and Curtarolo, arXiv:2310.18187, 2023).", "The measured activation energy for migration of its Li atoms is 0.539 eV, an activation energy of conduction, which may include making defects, from the ionic conductivity (quoted by Schnick and Luecke, Solid State Ionics, 1990).", "A measured enthalpy of formation is usually for about 298 K, and from the elements in their standard states. It includes zero-point motion and the heat that the compound and its elements take up from 0 K, which a calculated formation energy leaves out.", "Measured: band gap 4.4 eV (cubic).", "Measured: band gap 4.4 eV (direct).", "Measured: density 2.33 g/cm³ (antifluorite type).", "Measured: density 2.33 g/cm³ (cubic, experimental).", "Measured: formation enthalpy -568 kJ/mol (298 K, calorimetry).", "Measured: formation enthalpy -567.8 kJ/mol (cubic, 298 K, oxide melt solution calorimetry).", "Measured: volume 8.87 Å³/atom (diffraction)."], "notes_on_the_results": {"notes": ["Through its 4 N, Li shares edges with 4 Li and 2 Al, and corners with 12 Li (Li–N–Li 86 to 180°) and 4 Al. Through its 4 N, Al shares edges with 6 Li, and corners with 12 Li and 4 Al (Al–N–Al 120 to 180°).", "The relaxed crystal is itself among the listed phases, one from the Materials Project, and the Materials Project or the COD lists a sample in its space group.", "No moments survive from a start with parallel spins.", "The band gap is direct, at Γ."]}, "run_times": {"relaxation_and_ground_state": ["The learned potential PET-MAD, first guess at the structure, which DFT may not use (48 atoms): 16 s on 4 vCPUs (AMD EPYC).", "r²SCAN single point (48 atoms, 3×3×3 k-mesh, spin-polarised): 13 s on 4 vCPUs (AMD EPYC).", "r²SCAN single point (48 atoms, 5×5×5 k-mesh): 6 s on 16 vCPUs (AMD EPYC).", "r²SCAN relaxation (48 atoms, 3×3×3 k-mesh, 5 steps): 7 s on 16 vCPUs (AMD EPYC).", "r²SCAN single point with band energies, 2 runs (48 atoms, 3×3×3 k-mesh): 7 s (bands at 26 k-points) and 11 s (bands at 25 k-points) on 16 vCPUs.", "Together these used 10 vCPU-minutes."]}}